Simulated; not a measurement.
{"series": "Exchange of hydroxide, oxide or water for L, with a charge of 0, to give Ta(V) with 1 × L, at a net charge of −1", "what_changes": "the ligand L", "about": "These values are gathered from the members' own records, and the series may have further members that aren't given here. A pair of members is compared in the methods that have both. The methods disagree on it if two put it in opposite orders, each by more than any stated margin, and it's otherwise too close to tell if one is within that margin. Signs are counted likewise. A percentage is null where the mean size is within the margin. Agreement between methods doesn't show that they're right.", "quantities": [{"quantity": "log₁₀ K of exchange, with 12 outer waters", "methods_and_checks": ["Single points in def2-TZVPD and SMD water, with any CCSD(T) in a local approximation (DLPNO) and near its basis limit, on B3LYP-D4's structures and vibrations of the lowest forms that a learned potential proposed, at 25 °C. Any CCSD(T) has ωB97M-V's outer waters. All methods share their arrangements, which scatter by about 6 kJ/mol a solute, so small differences between members may be chance. We found too few measured constants of this sort to check it. As a rough guide, this is the check of our binding constants. Against 553 binding constants that were measured, or follow from measured constants, ωB97M-V's values with 12 outer waters were 2.5 powers of ten off on average (50% of their mean size), with a mean error of +1.8.", {"for": ["L-lactate, as C₃H₆O₃", "L-malate, as C₄H₆O₅", "L-tartrate, as C₄H₆O₆", "acetate, as C₂H₄O₂", "acetohydroxamate, as C₂H₅NO₂", "catecholate, as C₆H₆O₂", "ethylene glycol, as C₂H₆O₂", "fluoride, as HF", "glycinate, as C₂H₅NO₂", "glycolate, as C₂H₄O₃", "malonate, as C₃H₄O₄", "maltolate, as C₆H₆O₃", "oxalate, as C₂H₂O₄", "peroxide, as H₂O₂", "phenolate, as C₆H₆O", "phosphate, as H₃PO₄", "picolinate, as C₆H₅NO₂", "salicylate, as C₇H₆O₃", "silicate, as H₄SiO₄"], "about": "The local approximation can err more for a metal's oxo ions than for other species. On seven such reactions it was within 0.04 eV of canonical CCSD(T) for four, and off by 1.0, 2.2 and 2.3 powers of ten for the rest, the last being for HMnO₄'s pKa with no outer waters, which it puts at −2.0 against the canonical −4.3 (about 50% off)."}], "members": [{"member": "8-hydroxyquinolinate, as C₉H₇NO", "note": "[TaO(OH)₄(H₂O)]⁻ + C₉H₇NO ⇌ [TaO(C₉H₆NO)(OH)₃]⁻ + 2 H₂O.", "ωB97M-V": 10.1, "PBE0-D3(BJ)": 10.9, "r²SCAN-D4": 10.4}, {"member": "L-lactate, as C₃H₆O₃", "note": "[TaO(OH)₄(H₂O)]⁻ + C₃H₆O₃ ⇌ [Ta(C₃H₄O₃)(OH)₄]⁻ + 2 H₂O.", "ωB97M-V": 9.9, "PBE0-D3(BJ)": 11.5, "r²SCAN-D4": 10.1}, {"member": "L-malate, as C₄H₆O₅", "note": "[TaO(OH)₄(H₂O)]⁻ + C₄H₆O₅ ⇌ [Ta(C₄H₃O₅)(OH)₃]⁻ + 3 H₂O.", "ωB97M-V": 11.7, "PBE0-D3(BJ)": 14.8, "r²SCAN-D4": 12.3}, {"member": "L-tartrate, as C₄H₆O₆", "note": "[TaO(OH)₄(H₂O)]⁻ + C₄H₆O₆ ⇌ [Ta(C₄H₃O₆)(OH)₃]⁻ + 3 H₂O.", "ωB97M-V": 14.0, "PBE0-D3(BJ)": 16.4, "r²SCAN-D4": 14.6}, {"member": "acetate, as C₂H₄O₂", "note": "[TaO(OH)₄(H₂O)]⁻ + C₂H₄O₂ ⇌ [Ta(C₂H₃O₂)(OH)₅]⁻ + H₂O.", "ωB97M-V": 5.4, "PBE0-D3(BJ)": 5.3, "r²SCAN-D4": 5.6}, {"member": "acetohydroxamate, as C₂H₅NO₂", "note": "[TaO(OH)₄(H₂O)]⁻ + C₂H₅NO₂ ⇌ [TaO(C₂H₄NO₂)(OH)₃]⁻ + 2 H₂O.", "ωB97M-V": 6.1, "r²SCAN-D4": 7.0, "CCSD(T)": 7.5}, {"member": "catecholate, as C₆H₆O₂", "note": "[TaO(OH)₄(H₂O)]⁻ + C₆H₆O₂ ⇌ [TaO(C₆H₄O₂)(OH)₂(H₂O)]⁻ + 2 H₂O.", "ωB97M-V": 7.8, "PBE0-D3(BJ)": 10.1, "r²SCAN-D4": 8.8, "CCSD(T)": 9.5}, {"member": "citrate, as C₆H₈O₇", "note": "[TaO(OH)₄(H₂O)]⁻ + C₆H₈O₇ ⇌ [Ta(C₆H₅O₇)(OH)₃]⁻ + 3 H₂O.", "ωB97M-V": 14.7, "PBE0-D3(BJ)": 18.0, "r²SCAN-D4": 15.3}, {"member": "ethylene glycol, as C₂H₆O₂", "note": "[TaO(OH)₄(H₂O)]⁻ + C₂H₆O₂ ⇌ [Ta(C₂H₄O₂)(OH)₄]⁻ + 2 H₂O.", "ωB97M-V": 4.8, "PBE0-D3(BJ)": 5.8, "r²SCAN-D4": 5.9}, {"member": "fluoride, as HF", "note": "[TaO(OH)₄(H₂O)]⁻ + HF ⇌ [TaF(OH)₅]⁻ + H₂O.", "ωB97M-V": 7.1, "PBE0-D3(BJ)": 6.2, "r²SCAN-D4": 6.4}, {"member": "glycinate, as C₂H₅NO₂", "note": "[TaO(OH)₄(H₂O)]⁻ + C₂H₅NO₂ ⇌ [TaO(C₂H₄NO₂)(OH)₃]⁻ + 2 H₂O.", "ωB97M-V": 3.8, "PBE0-D3(BJ)": 4.6, "CCSD(T)": 4.2}, {"member": "glycolate, as C₂H₄O₃", "note": "[TaO(OH)₄(H₂O)]⁻ + C₂H₄O₃ ⇌ [Ta(C₂H₂O₃)(OH)₄]⁻ + 2 H₂O.", "ωB97M-V": 9.4, "PBE0-D3(BJ)": 11.1, "r²SCAN-D4": 10.3}, {"member": "malonate, as C₃H₄O₄", "note": "[TaO(OH)₄(H₂O)]⁻ + C₃H₄O₄ ⇌ [TaO(C₃H₂O₄)(OH)₂(H₂O)]⁻ + 2 H₂O.", "ωB97M-V": 10.0, "PBE0-D3(BJ)": 11.0, "r²SCAN-D4": 9.4}, {"member": "maltolate, as C₆H₆O₃", "note": "[TaO(OH)₄(H₂O)]⁻ + C₆H₆O₃ ⇌ [TaO(C₆H₅O₃)(OH)₃]⁻ + 2 H₂O.", "ωB97M-V": 7.9, "r²SCAN-D4": 9.2, "CCSD(T)": 8.9}, {"member": "oxalate, as C₂H₂O₄", "note": "[TaO(OH)₄(H₂O)]⁻ + C₂H₂O₄ ⇌ [Ta(C₂O₄)(OH)₄]⁻ + 2 H₂O.", "ωB97M-V": 13.7, "PBE0-D3(BJ)": 15.1, "r²SCAN-D4": 13.7}, {"member": "peroxide, as H₂O₂", "note": "[TaO(OH)₄(H₂O)]⁻ + H₂O₂ ⇌ [Ta(O₂)(OH)₄(H₂O)]⁻ + H₂O.", "ωB97M-V": 6.3, "PBE0-D3(BJ)": 6.7, "CCSD(T)": 6.2}, {"member": "phenolate, as C₆H₆O", "note": "[TaO(OH)₄(H₂O)]⁻ + C₆H₆O ⇌ [Ta(C₆H₅O)(OH)₅]⁻ + H₂O.", "PBE0-D3(BJ)": 3.0, "r²SCAN-D4": 3.5}, {"member": "phosphate, as H₃PO₄", "note": "[TaO(OH)₄(H₂O)]⁻ + H₃PO₄ ⇌ [Ta(HPO₄)(OH)₄(H₂O)]⁻ + H₂O.", "ωB97M-V": 6.2, "PBE0-D3(BJ)": 6.1, "r²SCAN-D4": 4.7}, {"member": "picolinate, as C₆H₅NO₂", "note": "[TaO(OH)₄(H₂O)]⁻ + C₆H₅NO₂ ⇌ [TaO(C₆H₄NO₂)(OH)₃]⁻ + 2 H₂O.", "ωB97M-V": 6.0, "PBE0-D3(BJ)": 6.9, "r²SCAN-D4": 4.9, "CCSD(T)": 7.5}, {"member": "salicylate, as C₇H₆O₃", "note": "[TaO(OH)₄(H₂O)]⁻ + C₇H₆O₃ ⇌ [TaO(C₇H₄O₃)(OH)₂(H₂O)]⁻ + 2 H₂O.", "ωB97M-V": 9.9, "PBE0-D3(BJ)": 11.0, "CCSD(T)": 11.6}, {"member": "silicate, as H₄SiO₄", "note": "[TaO(OH)₄(H₂O)]⁻ + H₄SiO₄ ⇌ [TaO(H₃SiO₄)(OH)₃(H₂O)]⁻ + H₂O.", "ωB97M-V": 3.9, "PBE0-D3(BJ)": 4.1, "CCSD(T)": 4.2}]}, {"quantity": "log₁₀ K of exchange, with no outer waters", "methods_and_checks": ["Single points in def2-TZVPD and SMD water, with any CCSD(T) in a local approximation (DLPNO) and near its basis limit, on B3LYP-D4's structures and vibrations of the lowest forms that a learned potential proposed, at 25 °C. Each species' form was chosen by ωB97M-V, allowing for outer waters, and so needn't be its lowest without them, or in another method. We found too few measured constants of this sort to check it. As a rough guide, this is the check of our binding constants. Against 553 binding constants that were measured, or follow from measured constants, ωB97M-V's values with no outer waters were 9.3 powers of ten off on average (185% of their mean size), with a mean error of +9.3.", {"for": ["L-lactate, as C₃H₆O₃", "L-malate, as C₄H₆O₅", "L-tartrate, as C₄H₆O₆", "acetate, as C₂H₄O₂", "acetohydroxamate, as C₂H₅NO₂", "catecholate, as C₆H₆O₂", "ethylene glycol, as C₂H₆O₂", "fluoride, as HF", "glycinate, as C₂H₅NO₂", "glycolate, as C₂H₄O₃", "malonate, as C₃H₄O₄", "maltolate, as C₆H₆O₃", "oxalate, as C₂H₂O₄", "peroxide, as H₂O₂", "phenolate, as C₆H₆O", "phosphate, as H₃PO₄", "picolinate, as C₆H₅NO₂", "salicylate, as C₇H₆O₃", "silicate, as H₄SiO₄"], "about": "The local approximation can err more for a metal's oxo ions than for other species. On seven such reactions it was within 0.04 eV of canonical CCSD(T) for four, and off by 1.0, 2.2 and 2.3 powers of ten for the rest, the last being for HMnO₄'s pKa with no outer waters, which it puts at −2.0 against the canonical −4.3 (about 50% off)."}], "members": [{"member": "8-hydroxyquinolinate, as C₉H₇NO", "note": "[TaO(OH)₄(H₂O)]⁻ + C₉H₇NO ⇌ [TaO(C₉H₆NO)(OH)₃]⁻ + 2 H₂O.", "ωB97M-V": 7.0, "PBE0-D3(BJ)": 7.7, "r²SCAN-D4": 7.1, "LC-ωPBE-D3(BJ)": 8.2}, {"member": "L-lactate, as C₃H₆O₃", "note": "[TaO(OH)₄(H₂O)]⁻ + C₃H₆O₃ ⇌ [Ta(C₃H₄O₃)(OH)₄]⁻ + 2 H₂O.", "ωB97M-V": 12.1, "PBE0-D3(BJ)": 12.3, "r²SCAN-D4": 12.3, "LC-ωPBE-D3(BJ)": 13.0}, {"member": "L-malate, as C₄H₆O₅", "note": "[TaO(OH)₄(H₂O)]⁻ + C₄H₆O₅ ⇌ [Ta(C₄H₃O₅)(OH)₃]⁻ + 3 H₂O.", "ωB97M-V": 17.8, "PBE0-D3(BJ)": 18.9, "r²SCAN-D4": 18.1, "LC-ωPBE-D3(BJ)": 19.7}, {"member": "L-tartrate, as C₄H₆O₆", "note": "[TaO(OH)₄(H₂O)]⁻ + C₄H₆O₆ ⇌ [Ta(C₄H₃O₆)(OH)₃]⁻ + 3 H₂O.", "ωB97M-V": 18.6, "PBE0-D3(BJ)": 19.1, "r²SCAN-D4": 18.6, "LC-ωPBE-D3(BJ)": 20.1}, {"member": "acetate, as C₂H₄O₂", "note": "[TaO(OH)₄(H₂O)]⁻ + C₂H₄O₂ ⇌ [Ta(C₂H₃O₂)(OH)₅]⁻ + H₂O.", "ωB97M-V": 4.1, "PBE0-D3(BJ)": 4.5, "r²SCAN-D4": 4.9, "LC-ωPBE-D3(BJ)": 4.6}, {"member": "acetohydroxamate, as C₂H₅NO₂", "note": "[TaO(OH)₄(H₂O)]⁻ + C₂H₅NO₂ ⇌ [TaO(C₂H₄NO₂)(OH)₃]⁻ + 2 H₂O.", "ωB97M-V": 8.4, "PBE0-D3(BJ)": 8.6, "r²SCAN-D4": 8.5, "LC-ωPBE-D3(BJ)": 8.9}, {"member": "catecholate, as C₆H₆O₂", "note": "[TaO(OH)₄(H₂O)]⁻ + C₆H₆O₂ ⇌ [TaO(C₆H₄O₂)(OH)₂(H₂O)]⁻ + 2 H₂O.", "LC-ωPBE-D3(BJ)": 9.5, "CCSD(T)": 10.7}, {"member": "citrate, as C₆H₈O₇", "note": "[TaO(OH)₄(H₂O)]⁻ + C₆H₈O₇ ⇌ [Ta(C₆H₅O₇)(OH)₃]⁻ + 3 H₂O.", "ωB97M-V": 20.2, "PBE0-D3(BJ)": 22.3, "r²SCAN-D4": 21.1, "LC-ωPBE-D3(BJ)": 22.7}, {"member": "ethylene glycol, as C₂H₆O₂", "note": "[TaO(OH)₄(H₂O)]⁻ + C₂H₆O₂ ⇌ [Ta(C₂H₄O₂)(OH)₄]⁻ + 2 H₂O.", "ωB97M-V": 4.6, "PBE0-D3(BJ)": 4.7, "r²SCAN-D4": 5.2, "LC-ωPBE-D3(BJ)": 5.2}, {"member": "fluoride, as HF", "note": "[TaO(OH)₄(H₂O)]⁻ + HF ⇌ [TaF(OH)₅]⁻ + H₂O.", "PBE0-D3(BJ)": 11.4, "r²SCAN-D4": 12.4, "LC-ωPBE-D3(BJ)": 12.7}, {"member": "glycinate, as C₂H₅NO₂", "note": "[TaO(OH)₄(H₂O)]⁻ + C₂H₅NO₂ ⇌ [TaO(C₂H₄NO₂)(OH)₃]⁻ + 2 H₂O.", "r²SCAN-D4": 5.3, "CCSD(T)": 7.3}, {"member": "glycolate, as C₂H₄O₃", "note": "[TaO(OH)₄(H₂O)]⁻ + C₂H₄O₃ ⇌ [Ta(C₂H₂O₃)(OH)₄]⁻ + 2 H₂O.", "ωB97M-V": 11.6, "PBE0-D3(BJ)": 11.9, "LC-ωPBE-D3(BJ)": 12.5}, {"member": "malonate, as C₃H₄O₄", "note": "[TaO(OH)₄(H₂O)]⁻ + C₃H₄O₄ ⇌ [TaO(C₃H₂O₄)(OH)₂(H₂O)]⁻ + 2 H₂O.", "ωB97M-V": 12.4, "PBE0-D3(BJ)": 13.1, "r²SCAN-D4": 12.4, "LC-ωPBE-D3(BJ)": 13.2, "CCSD(T)": 13.1}, {"member": "maltolate, as C₆H₆O₃", "note": "[TaO(OH)₄(H₂O)]⁻ + C₆H₆O₃ ⇌ [TaO(C₆H₅O₃)(OH)₃]⁻ + 2 H₂O.", "ωB97M-V": 7.9, "PBE0-D3(BJ)": 8.3, "r²SCAN-D4": 8.3, "LC-ωPBE-D3(BJ)": 8.3}, {"member": "oxalate, as C₂H₂O₄", "note": "[TaO(OH)₄(H₂O)]⁻ + C₂H₂O₄ ⇌ [Ta(C₂O₄)(OH)₄]⁻ + 2 H₂O.", "ωB97M-V": 18.3, "PBE0-D3(BJ)": 18.8, "r²SCAN-D4": 18.6, "LC-ωPBE-D3(BJ)": 19.4}, {"member": "peroxide, as H₂O₂", "note": "[TaO(OH)₄(H₂O)]⁻ + H₂O₂ ⇌ [Ta(O₂)(OH)₄(H₂O)]⁻ + H₂O.", "ωB97M-V": 5.7, "PBE0-D3(BJ)": 5.3, "LC-ωPBE-D3(BJ)": 5.4, "CCSD(T)": 5.6}, {"member": "phenolate, as C₆H₆O", "note": "[TaO(OH)₄(H₂O)]⁻ + C₆H₆O ⇌ [Ta(C₆H₅O)(OH)₅]⁻ + H₂O.", "PBE0-D3(BJ)": 1.6, "r²SCAN-D4": 2.0, "LC-ωPBE-D3(BJ)": 2.1}, {"member": "phosphate, as H₃PO₄", "note": "[TaO(OH)₄(H₂O)]⁻ + H₃PO₄ ⇌ [Ta(HPO₄)(OH)₄(H₂O)]⁻ + H₂O.", "ωB97M-V": 12.7, "PBE0-D3(BJ)": 13.6, "r²SCAN-D4": 13.7, "LC-ωPBE-D3(BJ)": 13.9}, {"member": "picolinate, as C₆H₅NO₂", "note": "[TaO(OH)₄(H₂O)]⁻ + C₆H₅NO₂ ⇌ [TaO(C₆H₄NO₂)(OH)₃]⁻ + 2 H₂O.", "ωB97M-V": 8.8, "PBE0-D3(BJ)": 8.9, "r²SCAN-D4": 7.7, "LC-ωPBE-D3(BJ)": 9.4, "CCSD(T)": 10.3}, {"member": "salicylate, as C₇H₆O₃", "note": "[TaO(OH)₄(H₂O)]⁻ + C₇H₆O₃ ⇌ [TaO(C₇H₄O₃)(OH)₂(H₂O)]⁻ + 2 H₂O.", "PBE0-D3(BJ)": 10.1, "r²SCAN-D4": 9.3, "LC-ωPBE-D3(BJ)": 10.6, "CCSD(T)": 11.5}, {"member": "silicate, as H₄SiO₄", "note": "[TaO(OH)₄(H₂O)]⁻ + H₄SiO₄ ⇌ [TaO(H₃SiO₄)(OH)₃(H₂O)]⁻ + H₂O.", "ωB97M-V": 4.6, "PBE0-D3(BJ)": 5.1, "r²SCAN-D4": 5.0, "LC-ωPBE-D3(BJ)": 4.9, "CCSD(T)": 5.0}]}, {"quantity": "the product's shortest bond from the centre to that ligand, in Å", "methods_and_checks": ["B3LYP-D4 in C-PCM water, with no outer waters. Each species' form was chosen by ωB97M-V, allowing for outer waters, and so needn't be its lowest without them, or in another method."], "members": [{"member": "8-hydroxyquinolinate, as C₉H₇NO", "note": "In [TaO(C₉H₆NO)(OH)₃]⁻.", "B3LYP-D4": 2.086}, {"member": "L-lactate, as C₃H₆O₃", "note": "In [Ta(C₃H₄O₃)(OH)₄]⁻.", "B3LYP-D4": 1.965}, {"member": "L-malate, as C₄H₆O₅", "note": "In [Ta(C₄H₃O₅)(OH)₃]⁻.", "B3LYP-D4": 1.97}, {"member": "L-tartrate, as C₄H₆O₆", "note": "In [Ta(C₄H₃O₆)(OH)₃]⁻.", "B3LYP-D4": 1.977}, {"member": "acetate, as C₂H₄O₂", "note": "In [Ta(C₂H₃O₂)(OH)₅]⁻.", "B3LYP-D4": 2.181}, {"member": "acetohydroxamate, as C₂H₅NO₂", "note": "In [TaO(C₂H₄NO₂)(OH)₃]⁻.", "B3LYP-D4": 2.118}, {"member": "catecholate, as C₆H₆O₂", "note": "In [TaO(C₆H₄O₂)(OH)₂(H₂O)]⁻.", "B3LYP-D4": 2.074}, {"member": "citrate, as C₆H₈O₇", "note": "In [Ta(C₆H₅O₇)(OH)₃]⁻.", "B3LYP-D4": 1.973}, {"member": "ethylene glycol, as C₂H₆O₂", "note": "In [Ta(C₂H₄O₂)(OH)₄]⁻.", "B3LYP-D4": 2.005}, {"member": "fluoride, as HF", "note": "In [TaF(OH)₅]⁻.", "B3LYP-D4": 1.981}, {"member": "glycinate, as C₂H₅NO₂", "note": "In [TaO(C₂H₄NO₂)(OH)₃]⁻.", "B3LYP-D4": 2.247}, {"member": "glycolate, as C₂H₄O₃", "note": "In [Ta(C₂H₂O₃)(OH)₄]⁻.", "B3LYP-D4": 1.972}, {"member": "malonate, as C₃H₄O₄", "note": "In [TaO(C₃H₂O₄)(OH)₂(H₂O)]⁻.", "B3LYP-D4": 2.101}, {"member": "maltolate, as C₆H₆O₃", "note": "In [TaO(C₆H₅O₃)(OH)₃]⁻.", "B3LYP-D4": 2.104}, {"member": "oxalate, as C₂H₂O₄", "note": "In [Ta(C₂O₄)(OH)₄]⁻.", "B3LYP-D4": 2.127}, {"member": "peroxide, as H₂O₂", "note": "In [Ta(O₂)(OH)₄(H₂O)]⁻.", "B3LYP-D4": 2.01}, {"member": "phenolate, as C₆H₆O", "note": "In [Ta(C₆H₅O)(OH)₅]⁻.", "B3LYP-D4": 2.0}, {"member": "phosphate, as H₃PO₄", "note": "In [Ta(HPO₄)(OH)₄(H₂O)]⁻.", "B3LYP-D4": 2.006}, {"member": "picolinate, as C₆H₅NO₂", "note": "In [TaO(C₆H₄NO₂)(OH)₃]⁻.", "B3LYP-D4": 2.152}, {"member": "salicylate, as C₇H₆O₃", "note": "In [TaO(C₇H₄O₃)(OH)₂(H₂O)]⁻.", "B3LYP-D4": 2.034}, {"member": "silicate, as H₄SiO₄", "note": "In [TaO(H₃SiO₄)(OH)₃(H₂O)]⁻.", "B3LYP-D4": 2.032}]}]}